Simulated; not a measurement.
{"material": "amorphous SiO₂/largely crystalline HfO₂ with an oxide layer of Li", "family": "dipole layers between amorphous silica and largely crystalline hafnia", "design": {"dopant": "Li", "codopant": null, "share": 50}, "added_cations_1e14_per_cm2": {"Li": 7.26}, "method": "Learned potentials made this structure. NEP89 quenched the two films, and PET-MAD relaxed them, and then, with every mass set to 25 u, melted the middle of the stack at 5000 K, held it at 3200 K for 4.5 ps, cooled it to 1400 K in 9 ps and then to 100 K, and relaxed it. r²SCAN at 500 eV (PAW, Γ point, dipole correction) then relaxed it for up to 12 steps, towards 0.12 eV/Å. Atoms tagged 0 stayed where the potentials put them, and those tagged 2 moved as one body. The undoped stacks' and crystalline oxides' values were calculated beforehand in the DFT code, with the same PAW files. A threshold shift is the vacuum step of a blank, which is the same stack with a layer of HfO₂, less this stack's.", "check_against_measurements": "This method missed its check: for six elements, differences between mean shifts were 0.32 V off, where 0.25 was allowed and predicting no change gives 0.44. That supports a large change's direction, and not its size. The other quantities are unchecked. No measured shift was compared for Li.", "limits": "There is no silicon channel, gate metal or fixed charge, and the layer was put at the interface by hand. The potentials have no explicit long-range electrostatics. PET-MAD's energies favour large dipoles more than r²SCAN's do, so it probably exaggerates differences between layers. The slab's free faces can set its gap. The melt's height is fixed by an assumed volume for each oxide, which the added thickness mostly repeats.", "note": "This is one small glass. Its step scatters from glass to glass by 0.6 to 1.2 V, depending on the layer, so only the mean of many is a prediction. A state's shares are as the DFT code divides it among the atoms, and another division would give other shares.", "zero_of_the_shifts": "The blank only adds HfO₂ to HfO₂, which should shift nothing, yet its vacuum step lies 0.26 ± 0.05 V from that of the stack with no layer, for an unknown cause. So the zero of these shifts is unsure by about that much, and those from the blank were mostly more negative than the measured ones.", "threshold_shift_of_all_cells_V": {"mean": -0.852, "standard_error": 0.079, "cells": 126, "mean_from_the_stack_with_no_layer": -0.586}, "r2SCAN": {"vacuum_step_hafnia_less_silica_eV": -0.728, "slab_gap_eV": 4.453, "highest_filled_state_shares": {"O": 0.94, "Si": 0.0, "Hf": 0.04, "Li": 0.02}, "lowest_empty_state_shares": {"O": 0.4, "Si": 0.0, "Hf": 0.6, "Li": 0.0}, "threshold_shift_V": -0.661, "largest_force_left_eV_per_angstrom": 0.106, "dopants": {"Li": {"effective_coordination_number": 3.01, "oxygen_bond_angstrom": 1.953, "share_of_its_oxygens_on_Si": 0.39, "share_of_its_oxygens_on_Hf": 0.78}}, "Si_O_Si_bridges": 45, "oxygens_on_one_Si": 6, "O_O_bonds": 0}, "structure_from_the_learned_potentials": {"cell_angstrom": [10.5, 10.5, 27.0], "elements": "O O O Si O O Si Si O O O O O O Si O O Si Si O O O Si O O Si Si Si Si O O O Si Si O O O O O O O O O Si O Si O O O O O O Si Si Si O Si O Si O Si O O Si O Si Si O O O O O O O Hf O O O Hf O O O Hf O O O O Hf Hf Hf O Hf Hf Hf O Hf Hf O Hf O Hf Hf O O O Hf Hf O O O O O Hf O O O Hf O O O Hf Hf O Hf O Hf Hf O O O O O O O O O Hf O O O O O O O O Li Li O O Li Li Li Li Li Li O", "tags": "001010111011001110000110000011110101011110001100110011000111111100001100212122211211121222112121112111212212211112122212222121111112221122221212111111111111", "positions_angstrom": [[1.993, 1.491, 8.669], [4.124, 2.274, 7.272], [0.11, 10.065, 12.032], [9.264, 4.665, 5.748], [8.77, 8.783, 9.659], [5.684, 2.677, 5.241], [4.62, 10.176, 9.278], [4.199, 4.488, 12.22], [8.097, 0.754, 10.063], [8.797, 4.752, 7.303], [5.717, 10.41, 14.236], [1.155, 5.753, 9.452], [2.145, 7.383, 7.732], [10.11, 0.345, 8.425], [6.982, 5.334, 10.738], [9.737, 7.69, 11.844], [4.409, 1.219, 9.84], [0.971, 0.713, 7.662], [4.201, 2.12, 5.667], [4.209, 0.537, 5.304], [8.827, 8.846, 5.758], [2.802, 5.109, 11.59], [8.739, 10.245, 8.962], [0.707, 1.694, 6.379], [6.186, 9.282, 5.737], [2.077, 8.446, 6.5], [9.853, 7.606, 6.068], [4.667, 9.713, 6.125], [4.459, 1.423, 11.466], [2.105, 8.413, 12.105], [8.32, 4.7, 11.431], [6.863, 4.778, 9.18], [0.854, 7.152, 8.697], [9.374, 3.456, 10.996], [7.365, 2.613, 7.372], [7.28, 6.938, 10.83], [4.688, 10.034, 7.714], [3.49, 9.252, 9.986], [0.515, 3.797, 10.921], [0.815, 8.298, 9.862], [3.434, 0.318, 12.108], [10.065, 7.369, 7.694], [2.804, 2.816, 5.094], [7.881, 3.848, 8.289], [6.024, 9.722, 9.923], [6.969, 0.032, 10.948], [1.689, 9.894, 7.104], [1.978, 3.761, 7.37], [4.109, 2.648, 16.054], [4.164, 4.726, 13.82], [3.549, 8.567, 5.824], [7.71, 10.076, 7.761], [3.419, 9.229, 11.612], [1.83, 4.58, 10.359], [2.926, 2.761, 8.239], [8.186, 3.61, 5.075], [1.425, 3.113, 5.985], [6.852, 8.008, 13.868], [8.349, 8.116, 11.069], [7.676, 9.406, 11.894], [5.518, 8.892, 13.674], [9.195, 2.47, 12.23], [5.557, 5.014, 11.466], [0.573, 8.682, 11.436], [9.304, 6.249, 5.331], [7.235, 2.443, 5.749], [7.643, 9.903, 6.15], [7.726, 0.898, 5.459], [8.902, 3.221, 9.429], [2.984, 3.674, 9.588], [0.268, 4.088, 5.415], [0.856, 7.983, 5.516], [8.18, 4.761, 21.872], [9.281, 8.457, 18.167], [1.636, 3.009, 21.496], [9.316, 4.719, 18.157], [8.177, 1.262, 21.868], [0.164, 10.01, 20.111], [9.55, 8.259, 20.398], [4.156, 1.196, 18.247], [3.967, 10.005, 16.262], [0.162, 3.011, 20.109], [5.208, 8.058, 16.472], [9.372, 10.28, 16.188], [6.918, 6.94, 16.531], [2.887, 10.016, 19.913], [4.17, 8.175, 18.222], [1.636, 10.01, 21.499], [1.636, 6.508, 21.492], [6.887, 6.509, 21.5], [1.543, 3.543, 16.453], [2.992, 2.867, 17.752], [4.302, 8.261, 20.395], [2.686, 10.044, 17.796], [2.93, 8.262, 21.865], [8.151, 10.18, 17.783], [7.946, 6.669, 14.863], [6.863, 1.394, 17.571], [6.883, 3.009, 21.497], [1.614, 1.284, 17.753], [8.065, 2.99, 17.788], [10.399, 4.67, 16.439], [0.487, 1.26, 21.925], [6.489, 9.606, 16.798], [2.93, 4.759, 21.863], [9.55, 1.26, 20.397], [0.281, 1.282, 16.18], [5.739, 8.263, 21.925], [5.412, 3.008, 20.107], [0.998, 6.383, 16.691], [9.328, 1.291, 18.338], [4.127, 2.852, 12.053], [5.454, 0.93, 16.183], [2.889, 6.511, 19.909], [4.831, 8.694, 12.195], [5.415, 6.511, 20.11], [4.298, 1.259, 20.397], [0.489, 4.762, 21.922], [6.897, 5.057, 14.239], [8.138, 10.01, 19.914], [6.885, 10.01, 21.497], [9.548, 4.76, 20.398], [8.18, 8.26, 21.87], [5.628, 4.126, 15.403], [0.489, 8.257, 21.923], [2.746, 6.555, 17.806], [0.076, 8.387, 16.627], [9.37, 2.826, 16.23], [9.432, 5.223, 14.867], [4.035, 6.341, 16.302], [3.61, 4.724, 18.304], [8.137, 6.51, 19.914], [0.165, 6.509, 20.103], [5.738, 4.76, 21.922], [6.633, 4.233, 17.152], [9.573, 7.896, 14.984], [4.301, 4.759, 20.393], [5.736, 1.259, 21.923], [2.883, 3.005, 19.91], [2.929, 1.261, 21.873], [6.388, 2.37, 14.973], [8.134, 3.013, 19.913], [1.644, 8.322, 18.091], [5.416, 10.011, 20.104], [4.373, 8.174, 14.59], [7.525, 6.019, 18.109], [6.818, 1.331, 13.55], [1.08, 1.582, 14.474], [1.373, 9.832, 16.088], [3.621, 6.439, 14.463], [0.192, 1.338, 12.726], [2.446, 2.885, 14.752], [9.451, 9.202, 13.524], [2.728, 9.92, 14.769], [8.509, 3.936, 13.615], [6.064, 1.092, 11.799]]}, "structure_after_r2SCAN": {"cell_angstrom": [10.5, 10.5, 27.0], "elements": "O O O Si O O Si Si O O O O O O Si O O Si Si O O O Si O O Si Si Si Si O O O Si Si O O O O O O O O O Si O Si O O O O O O Si Si Si O Si O Si O Si O O Si O Si Si O O O O O O O Hf O O O Hf O O O Hf O O O O Hf Hf Hf O Hf Hf Hf O Hf Hf O Hf O Hf Hf O O O Hf Hf O O O O O Hf O O O Hf O O O Hf Hf O Hf O Hf Hf O O O O O O O O O Hf O O O O O O O O Li Li O O Li Li Li Li Li Li O", "tags": "001010111011001110000110000011110101011110001100110011000111111100001100212122211211121222112121112111212212211112122212222121111112221122221212111111111111", "positions_angstrom": [[1.993, 1.491, 8.669], [4.124, 2.274, 7.272], [0.049, 9.983, 11.994], [9.264, 4.665, 5.748], [8.759, 8.763, 9.649], [5.684, 2.677, 5.241], [4.609, 10.087, 9.284], [4.18, 4.355, 12.196], [8.058, 0.716, 10.072], [8.797, 4.752, 7.303], [5.75, 9.721, 14.317], [1.166, 5.756, 9.451], [2.145, 7.383, 7.732], [10.11, 0.345, 8.425], [6.949, 5.271, 10.724], [9.712, 7.586, 11.794], [4.41, 1.12, 9.853], [0.971, 0.713, 7.662], [4.201, 2.12, 5.667], [4.209, 0.537, 5.304], [8.827, 8.846, 5.758], [2.81, 5.059, 11.594], [8.739, 10.233, 8.969], [0.707, 1.694, 6.379], [6.186, 9.282, 5.737], [2.077, 8.446, 6.5], [9.853, 7.606, 6.068], [4.667, 9.713, 6.125], [4.457, 1.283, 11.477], [2.05, 8.319, 12.093], [8.287, 4.637, 11.411], [6.82, 4.715, 9.169], [0.854, 7.152, 8.697], [9.382, 3.431, 10.966], [7.365, 2.613, 7.372], [7.272, 6.868, 10.71], [4.688, 10.034, 7.714], [3.465, 9.164, 9.967], [0.511, 3.803, 10.897], [0.8, 8.292, 9.844], [3.459, 0.163, 12.129], [10.065, 7.369, 7.694], [2.804, 2.816, 5.094], [7.881, 3.848, 8.289], [6.013, 9.624, 9.924], [6.955, -0.058, 10.945], [1.689, 9.894, 7.104], [1.978, 3.761, 7.37], [3.793, 2.141, 15.978], [4.07, 4.436, 13.807], [3.549, 8.567, 5.824], [7.71, 10.076, 7.761], [3.396, 9.083, 11.597], [1.833, 4.575, 10.353], [2.926, 2.761, 8.239], [8.186, 3.61, 5.075], [1.425, 3.113, 5.985], [6.927, 7.434, 13.422], [8.325, 8.039, 11.029], [7.667, 9.319, 11.888], [5.556, 8.306, 13.545], [9.222, 2.39, 12.153], [5.536, 4.946, 11.479], [0.53, 8.611, 11.422], [9.304, 6.249, 5.331], [7.235, 2.443, 5.749], [7.643, 9.903, 6.15], [7.726, 0.898, 5.459], [8.922, 3.213, 9.396], [2.992, 3.677, 9.575], [0.268, 4.088, 5.415], [0.856, 7.983, 5.516], [7.804, 4.233, 21.821], [8.876, 7.91, 18.126], [1.26, 2.48, 21.445], [8.961, 4.196, 18.108], [7.802, 0.733, 21.816], [-0.211, 9.481, 20.059], [9.175, 7.73, 20.346], [3.834, 0.635, 18.149], [3.59, 9.432, 16.056], [-0.213, 2.482, 20.058], [4.852, 7.529, 16.387], [8.96, 9.757, 16.129], [6.579, 6.427, 16.301], [2.512, 9.488, 19.862], [3.779, 7.682, 18.174], [1.261, 9.481, 21.447], [1.261, 5.979, 21.44], [6.512, 5.98, 21.448], [1.235, 3.068, 16.458], [2.695, 2.36, 17.696], [3.927, 7.733, 20.343], [2.374, 9.495, 17.706], [2.555, 7.733, 21.813], [7.774, 9.648, 17.75], [7.7, 6.1, 14.7], [6.54, 0.883, 17.487], [6.508, 2.48, 21.445], [1.308, 0.772, 17.725], [7.725, 2.474, 17.74], [10.071, 4.141, 16.402], [0.112, 0.732, 21.873], [6.04, 9.061, 16.971], [2.555, 4.23, 21.811], [9.175, 0.731, 20.346], [-0.105, 0.737, 16.252], [5.364, 7.734, 21.873], [5.037, 2.48, 20.055], [0.574, 5.87, 16.753], [9.004, 0.764, 18.267], [4.105, 2.738, 11.953], [5.112, 0.357, 16.151], [2.514, 5.982, 19.857], [4.774, 8.432, 12.112], [5.04, 5.982, 20.059], [3.922, 0.73, 20.345], [0.114, 4.234, 21.871], [6.763, 4.39, 14.162], [7.763, 9.481, 19.862], [6.51, 9.481, 21.445], [9.173, 4.231, 20.346], [7.805, 7.731, 21.819], [5.4, 3.556, 15.291], [0.114, 7.728, 21.872], [2.348, 6.061, 17.787], [-0.282, 7.844, 16.637], [9.025, 2.314, 16.174], [9.253, 4.722, 14.771], [3.506, 5.976, 16.219], [3.3, 4.22, 18.237], [7.762, 5.981, 19.863], [-0.211, 5.98, 20.051], [5.363, 4.231, 21.87], [6.322, 3.727, 17.072], [9.296, 7.34, 14.965], [3.926, 4.231, 20.341], [5.361, 0.73, 21.872], [2.508, 2.476, 19.858], [2.554, 0.732, 21.821], [6.051, 1.762, 14.919], [7.759, 2.484, 19.861], [1.262, 7.832, 18.086], [5.041, 9.482, 20.052], [4.522, 7.418, 14.41], [7.225, 5.522, 17.99], [6.688, 0.668, 13.667], [0.83, 1.045, 14.565], [0.972, 9.331, 16.101], [3.303, 6.03, 14.378], [0.009, 1.134, 12.749], [2.116, 2.399, 14.841], [9.12, 8.686, 13.608], [1.952, 9.974, 14.625], [8.4, 3.467, 13.555], [6.041, 0.937, 11.865]]}, "run_times": ["melt and quench of 2 cells with the learned potential PET-MAD, 64 runs (156 atoms): 1,979 to 5,468 s each on 4 vCPUs (AMD EPYC, Intel Xeon).", "r²SCAN relaxation, 126 runs (156 atoms): 79 to 797 s each on 16 vCPUs (AMD EPYC, Intel Xeon).", "HSE06 single point, 4 runs (156 atoms): 360 to 636 s each on 16 vCPUs (AMD EPYC, Intel Xeon)."]}